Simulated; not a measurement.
{"film": "amorphous Sn–Zn oxide (Sn:Zn = 1:1)", "defect": "one added H", "series": "Added H atoms in amorphous Sn–Zn oxide (Sn:Zn = 1:1), from site to site", "method": "Plane-wave PAW DFT in our DFT code, at the one k-point (¼, ¼, ¼) and at the film's own fixed lattice. r²SCAN found the structures, with the middle of a smooth cutoff at 330 eV in the searches and then at 540 eV. HSE06, DD-PBE0 and HISS are single points at those structures, at 510 eV. DD-PBE0 has 1/ε∞ = 0.263 of exact exchange, by the film's calculated ε∞, and HISS is a double range-separated hybrid. An even number of electrons was relaxed without spin, and then tested for a lower magnetic state in r²SCAN, but in the hybrids only at saddles with a narrow gap. \"HSE06, relaxed\" is no single point, but has each structure converged again in HSE06. At each charge DFT relaxed starting structures about the site, and for a full shell that stayed there a learned potential proposed more. The lowest form at the site was taken, which needn't be the lowest in the cell. Where hops were searched, it then settled, step by step, into any lower minimum that it reaches with its electrons kept, either over less than 0.2 eV or, if that minimum is no hop away, by a way no higher than its lowest hop. Values are for the settled form unless they say otherwise. H was searched throughout one sphere, of radius 3.5 Å about an O, so its forms lie at different places. At +1 it's a hydroxyl. At −1 it was searched as H⁻ on metal, and separately as a hydroxyl beside two electrons that metals trap within 4.2 Å of the H, and a level takes the lower of those in each method unless it says otherwise. That second search mostly began by drawing two metals together as the O between them made way, or by making room for a lone pair on any Sn, Sb or Ge. It had no learned potential, hops or settling, so how fast its form arises is unknown, and charge 0 wasn't started from it. A hop moves an O or H by over 1.5 Å to another site, or changes what an H is bonded to. It keeps any trapped electrons at every minimum and saddle on its way, and in r²SCAN has a barrier back of at least 0.15 eV. Its barrier is r²SCAN's highest saddle over the start, with no zero-point energy or correction for images. Where it has several, those within 0.1 eV of that one were tested too, and some lower ones, as where its prefactor is large. Its rate adds the waiting time over any of them that lengthens the wait by a quarter or more in some method. An untested one may still be the slowest. A rate is along that one way, and counts no time in any minimum but the start. A hop's end may fall further. A single hop may be undone, so these aren't the activation energies of diffusion. Climbing-image nudged elastic bands (NEBs) ran towards the likeliest neighbouring minima. A saddle was sought at each hump, and any that converged was relaxed down both sides, until saddles, or NEBs with no hump, joined the two ends, or a few rounds had run. The lowest hops found are given, with each sort of end in turn. Rates are from harmonic transition-state theory with quantum modes and no thermal expansion, times Skodje and Truhlar's tunnelling factor for a parabolic barrier. A prefactor is one saddle's rate divided by exp(−barrier/kT), so it includes the zero-point energy, which the barrier leaves out. Every method's rate has r²SCAN's prefactor, in which any other mode within 15 cm⁻¹ of zero counts as 15. The modes are the whole cell's, at the lower cutoff. Structures and charges are r²SCAN's. A metal counts as bonded to O and to H within 2.6 and 2.35 Å for Sn and 2.5 and 2.25 Å for Zn. A bond to O is broken or made if it passes that by 0.15 Å on both sides. Coordinates are in Å from the O, the vacant site, the H or the middle of two H.", "film's_making": "The film is modelled by 6 cubic and periodic cells of 155 atoms, with no surface and no hydrogen of their own. They're fully oxidised (Sn at +4, Zn at +2), so no cation dopes them, and they have no carriers. A learned potential cooled each from a melt, at 30 K/ps from 1,900 to 700 K, at no pressure. Its cations began mixed at random, and cells so small can't show whether they would separate. r²SCAN relaxed the cells to zero pressure, though a cube keeps a shear stress, mostly of 1 to 2 GPa, and aged them: it put a vacancy (neutral, and +2) or a proton at each O, or a hydride beside each metal atom, relaxed, undid that and relaxed again, and kept forms that were over 0.04 eV lower with no O–O or metal–metal bond. A wider search can still find lower ones. A sputtered or ALD film isn't made so, and its structure may differ.", "known_errors": "A random sample of defects was repeated, across some tens of amorphous oxides of In or Sn with various other cations. At the same structures, 55 r²SCAN barriers differed in VASP by 0.04 eV (root mean square; 5% of their mean). Against the RPA at the same structures, 227 barriers differed by 14% of their mean in r²SCAN, 8% in HSE06, 7% in DD-PBE0 and 18% in HISS (root mean squares). On average r²SCAN's were 7% lower, and HISS's 7% higher. The following tests are of the same methods in amorphous In–Ga–Zn oxides, and not in this film. At 34 sites r²SCAN's search was repeated with twice the effort and another seed. Of their 50 lowest barriers, 37 stayed within 0.05 eV. The rest moved by a median of 24%, and three several-fold, mostly as the defect began in another form. At the full cutoff and with opposite finite differences, 12 hops' r²SCAN prefactors moved by 0.08 of a decade (root mean square; 20%), but the harmonic approximation itself wasn't tested. Converged again in cells eight times as large, in r²SCAN at the lower cutoff, 61 barriers moved by 0.10 eV (root mean square; 12% of their mean), and most where the defect rearranges the film widely. Nine more had saddles whose filled level lay over r²SCAN's conduction edge or within 0.3 eV of it, and at least four of those ionised. Even with their electrons kept at the defect, the nine fell by 25% on average (17% in HSE06 at those structures), and two by over 75%. ", "lab_check": "Nothing that this method gives for defects in this film has been checked against measurements. Against six measured amorphous oxides with Sn or Mg, HSE06's gaps were on average 31% too narrow, and HISS's and DD-PBE0's 12 and 15% off (root mean squares). What follows is of the same method in oxides of In, Ga and Zn alone. We found no measurement of single hops in a film, or of H⁻'s, so only H⁺'s long-range diffusion was tested. For H⁺ in crystalline In₂O₃, HSE06's diffusivity at 450 °C was 6 times the measured one, within our bar of 30 times, but its activation energy was 44% (0.21 eV) too high, which misses our bar of 25%. In amorphous InGaZnO₄, HSE06's diffusivity (a geometric mean of eight cells) was off from four measured ones by a factor of 12 (from the logarithms' root mean square), within the bar of 30, being about 12 times too low at 100 °C and 19 times too high at 400. Its activation energy was 54% (0.44 eV) over the slope through those four, which misses the bar of 25%, and the other methods' were 46 to 68% over. The search was widened after the first comparison, in which HSE06 had a factor of 14 and 61%. The four are from one study, by way of a later paper's figure, of films rich in H whose ratio we took to be 1:1:1, and don't lie on one line: deuterium's slope up to 200 °C is 0.89 eV, and H's from 300 °C is 1.29. In crystalline ZnO, where we set no bar as measured slopes disagree, HSE06's diffusivity at 300 °C was about 85 times two measured ones, which traps may lower. Models of films' anneals and transistors' drift that were built on like calculations have missed their tests against measurements.", "cell": {"atoms": "Sn31 Zn31 O93", "side_Å": 12.39, "film's_density_g/cm³": 6.2}, "site": "cell 6, site 91, an O that was chosen at random, apart from its cell's others", "charges": [{"charge": "+1", "start": {"hydrogen_is": "a hydroxyl", "hydrogen": [{"nearest_O_Å": 0.999, "next_O_Å": 1.59, "between_those_O_Å": 2.54, "nearest_O's_metals": "Zn at 1.91 Å (4 O), Zn at 1.99 Å (4 O), Zn at 2.11 Å (5 O)", "Bader_charge_e": 0.63}]}, "search": "32 relaxations at neighbouring places, 48 NEBs and 48 saddles", "hops": [{"hop": "the proton moves to another O", "saddles_on_the_way": 2, "at_the_highest": "H turns on its O", "H_moves_Å": [2.99], "film's_change": {"furthest_move": "Zn by 1.02 Å", "move_over_0.5_Å": "2 Zn and 1 O", "bonds_broken": "3 Zn–O", "bonds_made": "1 Zn–O"}, "saddle": {"its_unstable_mode_moves_most": "H", "hydrogen": [{"nearest_O_Å": 0.968, "next_O_Å": 2.54, "between_those_O_Å": 3.19, "nearest_O's_metals": "Zn at 1.88 Å (4 O), Zn at 1.94 Å (4 O)", "Bader_charge_e": 0.52}], "atoms_within_3.5_Å_of_the_moving_H_xyz": "H 0.00 0.00 0.00; O -0.27 0.90 -0.25; Zn -0.50 -1.89 -0.77; Zn -0.22 1.54 1.51; Zn 1.24 1.43 -1.34; O -1.59 -1.79 0.86; O 1.47 -2.25 0.14; O -1.90 -0.51 -1.90; O 2.69 0.19 -0.72; O 1.75 1.47 1.78; O 0.37 0.83 -3.06; O -1.17 0.67 2.89; O 0.94 -2.13 -2.26", "imaginary_wavenumber_cm⁻¹": 248}, "end": {"hydrogen_is": "a hydroxyl", "hydrogen": [{"nearest_O_Å": 1.01, "next_O_Å": 1.62, "between_those_O_Å": 2.61, "nearest_O's_metals": "Sn at 2.05 Å (6 O), Sn at 2.13 Å (6 O)", "Bader_charge_e": 0.63}]}, "end_over_the_start_eV": {"r²SCAN": 0.37, "HSE06": 0.36, "DD-PBE0": 0.35, "HISS": 0.25}, "barrier_eV": {"r²SCAN": 0.94, "HSE06": 1.07, "DD-PBE0": 1.09, "HISS": 1.24, "HSE06, relaxed": 1.07}, "barrier's_range_across_methods": {"eV": 0.3, "percent_of_their_mean": 28}, "zero-point_change_eV": -0.06, "rates": {"100 °C": {"prefactor_THz": 150.0, "log10_of_the_rate_per_second": {"r²SCAN": 1.5, "HSE06": -0.3, "DD-PBE0": -0.5, "HISS": -2.5, "HSE06, relaxed": -0.2}, "range_in_decades": 4.1, "H's_rate_over_D's": 1.1}, "250 °C": {"prefactor_THz": 140.0, "log10_of_the_rate_per_second": {"r²SCAN": 5.1, "HSE06": 3.8, "DD-PBE0": 3.7, "HISS": 2.2, "HSE06, relaxed": 3.9}, "range_in_decades": 2.9, "H's_rate_over_D's": 1.0}, "400 °C": {"prefactor_THz": 140.0, "log10_of_the_rate_per_second": {"r²SCAN": 7.1, "HSE06": 6.1, "DD-PBE0": 6.0, "HISS": 4.9, "HSE06, relaxed": 6.1}, "range_in_decades": 2.3, "H's_rate_over_D's": 1.0}}, "notes": ["At the end, relaxing in HSE06 led to another structure, with a move of 0.6 Å, so that has no value."]}, {"hop": "the proton moves to another O", "saddles_on_the_way": 1, "H_moves_Å": [1.74], "film's_change": {"furthest_move": "Zn by 0.72 Å", "move_over_0.5_Å": "2 Zn", "bonds_made": "2 Zn–O"}, "saddle": {"its_unstable_mode_moves_most": "H", "hydrogen": [{"nearest_O_Å": 1.164, "next_O_Å": 1.25, "between_those_O_Å": 2.41, "nearest_O's_metals": "Zn at 1.90 Å (4 O), Zn at 1.98 Å (4 O), Zn at 2.00 Å (4 O)", "Bader_charge_e": 0.61}], "atoms_within_3.5_Å_of_the_moving_H_xyz": "H 0.00 0.00 0.00; O 0.00 -0.04 1.16; O 0.17 0.13 -1.23; Zn 1.51 1.16 0.68; Zn -0.03 -2.03 1.26; Sn -1.85 0.69 -1.36; O -2.18 -1.01 -0.17; Zn 0.03 -1.76 -2.03; O -1.34 2.44 -0.44; O 0.94 -2.75 -0.47; Zn -0.21 0.60 2.94; O 2.89 -0.37 0.82; O 2.43 1.93 -0.84; Sn 1.18 1.87 -2.47; O 0.79 3.04 1.39", "imaginary_wavenumber_cm⁻¹": 685}, "end": {"hydrogen_is": "a hydroxyl", "hydrogen": [{"nearest_O_Å": 0.995, "next_O_Å": 1.6, "between_those_O_Å": 2.56, "nearest_O's_metals": "Zn at 2.04 Å (5 O), Sn at 2.13 Å (7 O), Sn at 2.51 Å (6 O)", "Bader_charge_e": 0.6}]}, "end_over_the_start_eV": {"r²SCAN": 0.94, "HSE06": 1.05, "DD-PBE0": 1.06, "HISS": 1.21, "HSE06, relaxed": 1.04}, "barrier_eV": {"r²SCAN": 1.1, "HSE06": 1.22, "DD-PBE0": 1.24, "HISS": 1.42, "HSE06, relaxed": 1.21}, "barrier's_range_across_methods": {"eV": 0.33, "percent_of_their_mean": 26}, "zero-point_change_eV": -0.16, "rates": {"100 °C": {"prefactor_THz": 3100.0, "log10_of_the_rate_per_second": {"r²SCAN": 0.7, "HSE06": -1.0, "DD-PBE0": -1.3, "HISS": -3.7, "HSE06, relaxed": -0.9}, "range_in_decades": 4.4, "H's_rate_over_D's": 2.8}, "250 °C": {"prefactor_THz": 1100.0, "log10_of_the_rate_per_second": {"r²SCAN": 4.5, "HSE06": 3.3, "DD-PBE0": 3.1, "HISS": 1.3, "HSE06, relaxed": 3.4}, "range_in_decades": 3.1, "H's_rate_over_D's": 2.2}, "400 °C": {"prefactor_THz": 640.0, "log10_of_the_rate_per_second": {"r²SCAN": 6.6, "HSE06": 5.7, "DD-PBE0": 5.5, "HISS": 4.2, "HSE06, relaxed": 5.7}, "range_in_decades": 2.4, "H's_rate_over_D's": 1.9}}}, {"hop": "the proton moves to another O", "saddles_on_the_way": 1, "H_moves_Å": [2.4], "film's_change": {"furthest_move": "Zn by 1.06 Å", "move_over_0.5_Å": "2 Zn and 1 O", "bonds_broken": "2 Sn–O and 1 Zn–O", "bonds_made": "1 Zn–O"}, "saddle": {"its_unstable_mode_moves_most": "H", "hydrogen": [{"nearest_O_Å": 1.109, "next_O_Å": 1.35, "between_those_O_Å": 2.43, "nearest_O's_metals": "Zn at 2.01 Å (5 O), Zn at 2.09 Å (4 O), Sn at 2.12 Å (6 O)", "Bader_charge_e": 0.62}], "atoms_within_3.5_Å_of_the_moving_H_xyz": "H 0.00 0.00 0.00; O -0.45 -0.93 0.39; O 0.86 0.86 -0.59; Zn 0.97 -1.44 -0.93; Zn 0.99 1.73 1.04; Zn -2.44 -0.28 0.32; O -0.90 -0.04 -2.34; O 0.04 0.96 2.51; Sn -0.21 -1.10 2.48; O -2.14 -0.39 2.25; Zn 2.29 1.41 -1.71; O 2.75 -1.96 -0.19", "imaginary_wavenumber_cm⁻¹": 245}, "end": {"hydrogen_is": "a hydroxyl", "hydrogen": [{"nearest_O_Å": 0.968, "next_O_Å": 2.58, "between_those_O_Å": 2.82, "nearest_O's_metals": "Zn at 2.04 Å (4 O), Sn at 2.11 Å (6 O), Zn at 2.21 Å (5 O)", "Bader_charge_e": 0.58}]}, "end_over_the_start_eV": {"r²SCAN": 0.79, "HSE06": 0.78, "DD-PBE0": 0.76, "HISS": 0.66, "HSE06, relaxed": 0.77}, "barrier_eV": {"r²SCAN": 1.37, "HSE06": 1.45, "DD-PBE0": 1.46, "HISS": 1.57, "HSE06, relaxed": 1.45}, "barrier's_range_across_methods": {"eV": 0.2, "percent_of_their_mean": 13}, "zero-point_change_eV": -0.13, "rates": {"100 °C": {"prefactor_THz": 1500.0, "log10_of_the_rate_per_second": {"r²SCAN": -3.4, "HSE06": -4.4, "DD-PBE0": -4.5, "HISS": -6.0, "HSE06, relaxed": -4.3}, "range_in_decades": 2.7, "H's_rate_over_D's": 2.2}, "250 °C": {"prefactor_THz": 670.0, "log10_of_the_rate_per_second": {"r²SCAN": 1.6, "HSE06": 0.9, "DD-PBE0": 0.8, "HISS": -0.3, "HSE06, relaxed": 0.9}, "range_in_decades": 1.9, "H's_rate_over_D's": 1.8}, "400 °C": {"prefactor_THz": 440.0, "log10_of_the_rate_per_second": {"r²SCAN": 4.4, "HSE06": 3.8, "DD-PBE0": 3.7, "HISS": 2.9, "HSE06, relaxed": 3.8}, "range_in_decades": 1.5, "H's_rate_over_D's": 1.5}}}]}, {"charge": "−1", "start": {"hydrogen_is": "H on metal", "hydrogen": [{"nearest_O_Å": 2.402, "its_metals": "Sn at 1.72 Å (5 O)", "Bader_charge_e": -0.38}]}, "search": "22 relaxations at neighbouring places, 13 NEBs and 19 saddles", "ionising": "It can give electrons to the conduction band, as it becomes a hydroxyl. In r²SCAN the lowest such way found has its top 0.56 eV over the start. That is only an upper bound, and has no rate, since the band lies well over its true edge at this k-point. That way is lower than any hop that was found at this charge, so in r²SCAN it would probably ionise first.", "hops": [{"hop": "H moves among the metals", "saddles_on_the_way": 1, "H_moves_Å": [2.08], "film's_change": {"furthest_move": "O by 1.09 Å", "move_over_0.5_Å": "2 O", "bonds_broken": "1 Sn–O and 1 Zn–O", "bonds_made": "1 Sn–O"}, "saddle": {"its_unstable_mode_moves_most": "H", "hydrogen": [{"nearest_O_Å": 2.271, "its_metals": "Sn at 1.95 Å (5 O), Sn at 2.05 Å (6 O)", "Bader_charge_e": -0.43}], "atoms_within_3.5_Å_of_the_moving_H_xyz": "H 0.00 0.00 0.00; Sn -1.58 0.80 0.81; Sn 1.31 -1.12 1.10; O 0.58 1.64 -1.46; O -0.66 -0.37 2.21; O 1.73 -1.17 -1.13; O -0.20 2.34 1.16; Zn 2.31 0.89 -0.87; O -2.53 -0.96 0.23; O 0.11 -2.67 0.60; Zn -1.50 -2.11 1.48; O -1.67 0.40 -2.47; O 2.86 0.21 0.95; Zn -2.17 -1.38 -1.74; O -2.74 1.94 -0.52; Sn 0.72 -3.08 -1.33; Sn 0.60 3.37 -0.50", "imaginary_wavenumber_cm⁻¹": 242}, "end": {"hydrogen_is": "H on metal", "hydrogen": [{"nearest_O_Å": 2.26, "its_metals": "Sn at 1.76 Å (5 O), Zn at 2.00 Å (4 O)", "Bader_charge_e": -0.38}]}, "end_over_the_start_eV": {"r²SCAN": 0.03, "HSE06": 0.06, "DD-PBE0": 0.07, "HISS": 0.11, "HSE06, relaxed": 0.04}, "barrier_eV": {"r²SCAN": 0.65, "HSE06": 0.77, "DD-PBE0": 0.79, "HISS": 0.98, "HSE06, relaxed": 0.76}, "barrier's_range_across_methods": {"eV": 0.33, "percent_of_their_mean": 42}, "zero-point_change_eV": -0.09, "rates": {"100 °C": {"prefactor_THz": 360.0, "log10_of_the_rate_per_second": {"r²SCAN": 5.8, "HSE06": 4.1, "DD-PBE0": 3.8, "HISS": 1.3, "HSE06, relaxed": 4.2}, "range_in_decades": 4.5, "H's_rate_over_D's": 1.4}, "250 °C": {"prefactor_THz": 230.0, "log10_of_the_rate_per_second": {"r²SCAN": 8.1, "HSE06": 6.9, "DD-PBE0": 6.7, "HISS": 4.9, "HSE06, relaxed": 7.0}, "range_in_decades": 3.2, "H's_rate_over_D's": 1.3}, "400 °C": {"prefactor_THz": 180.0, "log10_of_the_rate_per_second": {"r²SCAN": 9.4, "HSE06": 8.5, "DD-PBE0": 8.3, "HISS": 6.9, "HSE06, relaxed": 8.5}, "range_in_decades": 2.5, "H's_rate_over_D's": 1.2}}}, {"hop": "H moves among the metals", "saddles_on_the_way": 1, "H_moves_Å": [4.09], "film's_change": {"furthest_move": "O by 1.25 Å", "move_over_0.5_Å": "3 O", "bonds_broken": "1 Sn–O and 2 Zn–O", "bonds_made": "2 Sn–O and 1 Zn–O"}, "saddle": {"its_unstable_mode_moves_most": "H", "hydrogen": [{"nearest_O_Å": 2.199, "its_metals": "Sn at 1.78 Å (5 O), Zn at 1.81 Å (4 O)", "Bader_charge_e": -0.34}], "atoms_within_3.5_Å_of_the_moving_H_xyz": "H 0.00 0.00 0.00; Sn 1.35 0.14 -1.15; Zn -1.59 -0.13 -0.85; O 1.95 0.47 0.89; O -1.39 1.74 -0.03; O -0.21 -0.87 -2.06; O -0.77 0.32 2.61; Zn -1.31 -1.47 1.94; O -2.63 -0.62 0.68; O 0.49 -2.32 1.61; Sn 1.03 1.21 2.51; O 2.70 -1.26 -1.34; Zn 2.43 -2.17 0.31; O 2.66 1.66 -1.38; Zn -2.92 1.36 1.22", "imaginary_wavenumber_cm⁻¹": 221}, "end": {"hydrogen_is": "H on metal", "hydrogen": [{"nearest_O_Å": 2.552, "its_metals": "Zn at 1.60 Å (4 O), Zn at 2.04 Å (4 O)", "Bader_charge_e": -0.4}]}, "end_over_the_start_eV": {"r²SCAN": 0.17, "HSE06": 0.26, "DD-PBE0": 0.26, "HISS": 0.23, "HSE06, relaxed": 0.24}, "barrier_eV": {"r²SCAN": 1.53, "HSE06": 1.56, "DD-PBE0": 1.57, "HISS": 1.64, "HSE06, relaxed": 1.55}, "barrier's_range_across_methods": {"eV": 0.1, "percent_of_their_mean": 7}, "zero-point_change_eV": 0.01, "rates": {"100 °C": {"prefactor_THz": 14.0, "log10_of_the_rate_per_second": {"r²SCAN": -7.6, "HSE06": -7.9, "DD-PBE0": -8.0, "HISS": -9.0, "HSE06, relaxed": -7.8}, "range_in_decades": 1.4, "H's_rate_over_D's": 1.2}, "250 °C": {"prefactor_THz": 16.0, "log10_of_the_rate_per_second": {"r²SCAN": -1.6, "HSE06": -1.8, "DD-PBE0": -1.9, "HISS": -2.6, "HSE06, relaxed": -1.8}, "range_in_decades": 1.0, "H's_rate_over_D's": 1.2}, "400 °C": {"prefactor_THz": 16.0, "log10_of_the_rate_per_second": {"r²SCAN": 1.7, "HSE06": 1.6, "DD-PBE0": 1.5, "HISS": 0.9, "HSE06, relaxed": 1.6}, "range_in_decades": 0.8, "H's_rate_over_D's": 1.2}}}]}], "note_on_the_runs": "A run of rough relaxations has up to four, with the time of all and the steps of the longest.", "run_times": ["rough r²SCAN relaxations of a search, in our DFT code, 16 runs (156 atoms): 255 to 1,082 s each on 4 vCPUs (AMD EPYC, Intel Xeon).", "rough r²SCAN bands, with their saddles and descents, in our DFT code, 61 runs (156 atoms): 197 to 8,391 s each on 4 vCPUs (AMD EPYC, Intel Xeon).", "r²SCAN saddle search and single point, in our DFT code, 6 runs (156 atoms): 247 to 740 s each on 8 vCPUs (AMD EPYC, Intel Xeon).", "single points in HSE06, DD-PBE0, HISS, with the search for lower states, in our DFT code, 10 runs (156 atoms): 37 to 67 s each on one H100.", "HSE06 saddle search and single point, in our DFT code, 5 runs (156 atoms): 26 to 34 s each on one H100.", "r²SCAN relaxation and single point, in our DFT code, 5 runs (156 atoms): 218 to 651 s each on 8 vCPUs (Intel Xeon).", "HSE06 relaxation and single point, in our DFT code, 5 runs (156 atoms): 20 to 33 s each on one H100.", "the whole cell's rough r²SCAN force constants, by finite differences, in our DFT code, 7 runs (156 atoms): 146 to 176 s each on one H100."]}